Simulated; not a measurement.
{"formula": "NiCu3", "space_group": "I4/mmm", "property": "Bader charges", "method": {"name": "r²SCAN, with Bader's analysis of the density", "program": "our DFT code", "known_error": "In our tests on over 100 crystals, our DFT code's and VASP's mean charges of an element differed by 0.01 e in the median, and by about 0.3 e at most, in perchlorates, where our DFT code's match a calculation with all the electrons."}, "notes": ["A Bader charge is not an oxidation state: in a salt it's usually smaller, and in an alloy it also counts how the atoms share the space.", "Our own script averages the atoms' charges, and gives any maximum of the density on a bond between two like atoms of a non-metal or metalloid to those atoms.", "Electrons between the atoms, as in an electride, count as an atom's unless the density has a maximum there."], "structure": {"cell": {"a": 3.573, "c": 13.938}, "sites": [["Ni", "4e", 0, 0, 0.1252], ["Cu", "4c", 0, 0.5, 0], ["Cu", "4d", 0, 0.5, 0.25], ["Cu", "4e", 0, 0, 0.3749]], "relaxed_in": "r²SCAN", "starting_structure": "a calculated one from the Alexandria database"}, "values": {"mean_charges_e": {"Ni": -0.06, "Cu": 0.02}, "mean_basin_volumes_Å3": {"Ni": 11.3, "Cu": 11.1}}, "ground_state": {"method": "r²SCAN", "program": "our DFT code", "energy_above_hull_meV_per_atom": 24, "magnetic_order": "none"}, "run_times": {"this_property": ["Our DFT code, r²SCAN single point with Bader charges (8 atoms, 1,125 k-points): 27 s on 4 vCPUs (AMD EPYC)."]}}